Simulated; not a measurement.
{"formula": "GeS2", "space_group": "I4_1/acd", "property": "point defect", "of": {"defect": "S vacancy", "site": ["S", "16d", 0, 0.25, 0.0137]}, "method": {"name": "HSE06 supercell at one k-point, with the atoms held where r²SCAN+rVV10 left them after a search in PBEsol, and corrected for its size", "program": "VASP 6.6.1, with our DFT code for the band gap and the permittivities, and pydefect 0.10.1 for the correction", "known_error": "Seven anion vacancies' levels were 0.5 eV from measured ones on average."}, "notes": ["Charges from +2 to −2 were calculated, in a supercell of 48 atoms whose images lie 11.0 Å apart. There, at one mean-value k-point, away from Γ, VASP relaxed 16 defect structures with PBEsol, and then, with r²SCAN+rVV10, the best at each charge that the defect held. A relaxation stops, often at its first step in the second functional, once it is predicted to gain under 4 meV more in the first or 8 meV in the second, and that gain is counted. One that runs out of steps may have up to 50 meV left. The size correction (after Kumagai and Oba) uses a static permittivity of 6.4 to 6.8 by axis. Of three sites it is on the one that is lowest at a charge of +2, by 0.31 and 1.77 eV in PBEsol. Its other charges were started only there, and on another site its levels may differ.", "Only the nearest neighbours are listed, so longer bonds may be left out.", "The remaining notes are on the crystal's structure and ground state.", "The gap in r²SCAN+rVV10 is typically 20 to 30% too narrow, by our tests."], "caution": "Some of these results are doubtful; see the notes after them.", "structure": {"origin_choice": 2, "cell": {"a": 11.046, "c": 18.837}, "sites": [["Ge", "32g", 0.0943, 0.1247, 0.3109], ["S", "16d", 0, 0.25, 0.0137], ["S", "16e", 0.2125, 0, 0.25], ["S", "32g", 0.0307, 0.0136, 0.8759]], "relaxed_in": "r²SCAN+rVV10", "starting_structure": "a calculated one from the Materials Project"}, "values": {"host_band_gap_eV": 3.36, "stable_charges": [2, 0, -1, -2], "further_charges_may_be_stable": true, "transition_levels": [{"charges": "+2/0", "above_valence_band_eV": 0.77, "below_conduction_band_eV": 2.58}, {"charges": "0/-1", "above_valence_band_eV": 2.64, "below_conduction_band_eV": 0.71}, {"charges": "-1/-2", "above_valence_band_eV": 3.11, "below_conduction_band_eV": 0.24}]}, "ground_state": {"method": "r²SCAN+rVV10", "program": "our DFT code", "energy_above_hull_meV_per_atom": 0, "magnetic_order": "none"}, "notes_on_the_results": {"notes": ["VASP then ran HSE06 on five of the defect's structures and on the perfect cell, with the atoms held. Those are the states that were stable in r²SCAN or might become so, and the hybrid hasn't tested any other charge. The valence-band top is the perfect cell's highest level, moved by r²SCAN's step from its k-point to the true top, and the gap of 3.4 eV is HSE06's by our DFT code.", "As the Fermi level rises through the gap, the defect's charge seems to go from +2 to 0, then −1, then −2. (+2/0) lies 0.77 eV above the valence-band top and 2.58 eV below the conduction-band bottom. It takes more than one electron at once (negative U), and there the charge +1 lies 0.66 eV higher. (0/−1) lies 2.64 eV above the valence-band top and 0.71 eV below the conduction-band bottom. (−1/−2) lies 3.11 eV above the valence-band top and 0.24 eV below the conduction-band bottom.", "Counting from the valence-band top, the study from r²SCAN+rVV10's energies, in the same gap, has (+2/0) at 0.76 eV; (0/−1) at 2.43 eV; (−1/−2) at 3.04 eV.", "At a charge of +2, one Ge atom nearby moves 1.5 Å away from the site, and then has 4 S at 2.17 to 2.62 Å, while one other Ge atom moves 1.4 Å away from the site. At a charge of 0, its 2 nearest Ge (at first 2.23 Å away) move about 0.3 Å inwards. At a charge of −1, with one unpaired electron and 76% of the atoms' spin on two Ge and three S, its 2 nearest Ge (at first 2.23 Å away) move about 0.35 Å inwards. At a charge of −2, its 2 nearest Ge (at first 2.23 Å away) move by 0.3 to 0.5 Å inwards.", "That near the conduction-band bottom, and at so high a charge, (−1/−2) may not lie in the gap at all, given the error of the correction for the cell's size.", "The study in r²SCAN has these doubts, which the hybrid hasn't tested. A separate search, for the crystal's doping limits, found this defect lower, with a formation energy at the valence-band top of 6.02 eV at a charge of −2, though perhaps on another site. So a stable charge or a level may be missing or wrong here.", "HSE06 often makes so wide a gap too narrow, by a few tenths of an eV or, in the widest, by over 2 eV, so levels may lie further from one edge or both than is given, and one just inside the true gap may be missed.", "Another form of this crystal is 2 meV per atom lower, so this one may be unstable to a distortion that this supercell can't hold."]}, "run_times": {"this_property": ["Our DFT code, r²SCAN single point (48 atoms, 2×2×2 k-mesh): 22 s on 4 vCPUs (AMD EPYC).", "Our DFT code, r²SCAN single point (48 atoms, 32 k-points): 20 s on 16 vCPUs (AMD EPYC).", "Our DFT code, r²SCAN single point with band energies, 4 runs (48 atoms): from 15 s (16 k-points, bands at 4 k-points) to 40 s (2×2×2 k-mesh, bands at 31 k-points) on 16 vCPUs (AMD EPYC), summing to 99 s.", "Our DFT code, HSE06 single point with band energies (48 atoms, 9 k-points, bands at 2 k-points): 3.8 min on 32 vCPUs (AMD EPYC).", "Our DFT code, r²SCAN DFPT Γ-point phonons, permittivity and Born charges with their ground state (48 atoms, 16 k-points, further k-points of its own for the field's response): 4.5 min on 16 vCPUs (AMD EPYC).", "pydefect, finite-size charge corrections, 20 runs: 2 to 3 s each on 4 vCPUs, summing to 50 s.", "Its runs, timed or not, include those on the perfect crystal, and the semilocal search for the defect's structures."]}}